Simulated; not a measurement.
{"formula": "HfGa2", "space_group": "Imma", "property": "orbital make-up of the electronic states", "method": {"name": "r²SCAN, with Löwdin's projections of the states", "program": "our DFT code", "known_error": "In our tests on 61 crystals, our DFT code and VASP agreed within 0.05 eV on a centre and 1 point on a share nine times in ten, but another choice of orbitals often changes a share by 10 to 60% of itself, and typically moves a centre by 0.1 eV, or by 0.3 for an early metal's d and 0.7 for a metal's p."}, "notes": ["Our DFT code projects the states on free atoms' orbitals, made orthogonal by Löwdin's method, and our own script averages over energy, so counts and shares are approximate.", "A shell's centre is the mean energy of the middle 80% of its filled states, over all its element's atoms, and its marks are the means around their 10% and 90% points. Its count includes its share of the bonds, so a formally empty shell has one too.", "Energies are from the Fermi level, and states are counted down to −17 eV. A shell may have gaps between its marks, so its centre is a mean and needn't be a level. Weight in a distant band can pull a mark far out, and the centre too.", "Densities of states are of both spins, and are converged to about 5%, except beside narrow peaks and in dips. Those at the Fermi level are averaged over about 0.1 eV, so beside a steep edge they take in its tail.", "The rest of the states lies in shells that aren't named, such as most elements' outer s, or in no orbital, as between the atoms. Most metals' empty p shells aren't projected on, so their neighbours' counts and shares take in part of that weight.", "These states are calculated without spin–orbit coupling, which would split Hf 5d."], "structure": {"cell": {"a": 3.973, "b": 6.499, "c": 7.908}, "sites": [["Hf", "4e", 0, 0.25, 0.0736], ["Ga", "8h", 0, 0.05, 0.6529]], "relaxed_in": "r²SCAN", "starting_structure": "a calculated one from the Alexandria database"}, "values": {"filled_shells": {"Hf 5d": {"electrons_per_atom": 3.2, "centre_eV": -2.57, "lower_mark_eV": -7.2, "upper_mark_eV": -0.7}, "Ga 4s": {"electrons_per_atom": 0.9, "centre_eV": -7.82, "lower_mark_eV": -11.0, "upper_mark_eV": -3.3}, "Ga 4p": {"electrons_per_atom": 2.2, "centre_eV": -4.22, "lower_mark_eV": -9.1, "upper_mark_eV": -1.4}}, "states_at_the_fermi_level_per_eV_per_atom": 0.18, "mean_states_per_eV_per_atom_in_ranges_from_the_fermi_level": {"−1.5 to 0 eV": 0.34, "−0.3 to 0 eV": 0.18, "0 to 0.3 eV": 0.17, "0 to 1.5 eV": 0.42}, "shares_at_the_fermi_level_percent": {"Hf 5d": 63, "Ga 4p": 28, "Ga 4s": 4, "the rest": 4}, "states_at_the_fermi_level_per_eV_per_atom_of_its_element": {"Hf 5d": 0.34, "Ga 4s": 0.012, "Ga 4p": 0.076}}, "ground_state": {"method": "r²SCAN", "program": "our DFT code", "energy_above_hull_meV_per_atom": 6, "magnetic_order": "none"}, "notes_on_the_results": {"notes": ["Within 1.5 eV of the Fermi level the density of states, per eV and atom and averaged over about 0.1 eV, is highest (0.59) at +1.20 eV. Within 1.5 eV of the Fermi level it is lowest (0.17) at +0.15 eV.", "The remaining notes are on the crystal's structure and ground state.", "The crystal lies 6 meV per atom above another structure of this formula, a measured one (COD 1522868) in space group I4_1/amd."]}, "run_times": {"this_property": ["Our DFT code, r²SCAN single point with density of states (6 atoms, 11×11×11 k-mesh, 19×19×19 k-mesh for the density of states): 22 s on 16 vCPUs (AMD EPYC)."]}}